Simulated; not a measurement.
{"formula": "NaBS2", "space_group": "R-3c", "property": "infrared spectrum", "method": {"name": "r²SCAN, from the harmonic vibrations at Γ and the Born charges", "program": "dft", "known_error": "In our tests of r²SCAN on 200 measured infrared and Raman lines of 41 crystals, half of the frequencies were within 1.6% and nine in ten within 7%, soft ones worst, but no intensity was compared with a measurement."}, "notes": ["By symmetry, the optical modes are 4A1g + 12Eg, seen in Raman spectra alone; 7A2u + 11Eu, seen in infrared spectra alone; and 4A1u + 8A2g, seen in neither.", "Only a few kinds of bond are examined in naming a mode's motion, so it may also stretch others.", "The lines are at their harmonic, transverse frequencies. Stability away from Γ wasn't calculated. Intensities are areas, averaged over directions and for a mole of the formula as it's written. A relative one has the largest as 100, and is null where symmetry forbids the line. Brackets give the direction of the field that is absorbed. Only the main shares of the kinetic energy are given.", "The remaining notes are on the crystal's structure and ground state.", "The gap in r²SCAN is typically 20 to 30% too narrow, by our tests."], "values": {"infrared_active_lines": 18, "strongest_line_cm-1": 889, "its_intensity_km_per_mol": 1019, "total_intensity_km_per_mol": 1525, "highest_polar_longitudinal_frequency_cm-1": 946, "lines": [{"frequency_cm-1": 50, "symmetry": "A2u (∥ c)", "relative_intensity": 0, "raman_active": false, "kinetic_energy": "S 67%, Na 29%", "motion": "turns B₃S₆ groups"}, {"frequency_cm-1": 62, "symmetry": "Eg", "relative_intensity": null, "raman_active": true, "kinetic_energy": "S 66%, Na 25%", "motion": "shifts B₃S₆ groups"}, {"frequency_cm-1": 75, "symmetry": "A2u (∥ c)", "relative_intensity": 2, "raman_active": false, "kinetic_energy": "S 52%, Na 42%"}, {"frequency_cm-1": 75, "symmetry": "Eg", "relative_intensity": null, "raman_active": true, "kinetic_energy": "S 91%"}, {"frequency_cm-1": 76, "symmetry": "A2g", "relative_intensity": null, "raman_active": false, "kinetic_energy": "S 65%, Na 26%"}, {"frequency_cm-1": 82, "symmetry": "A2g", "relative_intensity": null, "raman_active": false, "kinetic_energy": "S 72%, Na 21%"}, {"frequency_cm-1": 83, "symmetry": "Eu (⊥ c)", "relative_intensity": 0, "raman_active": false, "kinetic_energy": "Na 59%, S 41%"}, {"frequency_cm-1": 90, "symmetry": "Eu (⊥ c)", "relative_intensity": 0, "raman_active": false, "kinetic_energy": "S 62%, Na 37%"}, {"frequency_cm-1": 92, "symmetry": "Eu (⊥ c)", "relative_intensity": 6, "raman_active": false, "kinetic_energy": "Na 76%, S 21%"}, {"frequency_cm-1": 96, "symmetry": "Eg", "relative_intensity": null, "raman_active": true, "kinetic_energy": "Na 87%"}, {"frequency_cm-1": 104, "symmetry": "Eg", "relative_intensity": null, "raman_active": true, "kinetic_energy": "Na 51%, S 44%"}, {"frequency_cm-1": 105, "symmetry": "A2g", "relative_intensity": null, "raman_active": false, "kinetic_energy": "S 83%, Na 17%", "motion": "bends B₃S₆ groups"}, {"frequency_cm-1": 106, "symmetry": "A1g", "relative_intensity": null, "raman_active": true, "kinetic_energy": "Na 100%"}, {"frequency_cm-1": 115, "symmetry": "A2g", "relative_intensity": null, "raman_active": false, "kinetic_energy": "Na 52%, S 42%"}, {"frequency_cm-1": 121, "symmetry": "A2u (∥ c)", "relative_intensity": 2, "raman_active": false, "kinetic_energy": "S 73%, Na 27%", "motion": "bends B₃S₆ groups"}, {"frequency_cm-1": 125, "symmetry": "Eu (⊥ c)", "relative_intensity": 2, "raman_active": false, "kinetic_energy": "S 83%", "motion": "turns B₃S₆ groups"}, {"frequency_cm-1": 137, "symmetry": "A1u", "relative_intensity": null, "raman_active": false, "kinetic_energy": "Na 100%"}, {"frequency_cm-1": 137, "symmetry": "Eg", "relative_intensity": null, "raman_active": true, "kinetic_energy": "S 65%, Na 33%"}, {"frequency_cm-1": 138, "symmetry": "A2u (∥ c)", "relative_intensity": 4, "raman_active": false, "kinetic_energy": "Na 79%, S 20%"}, {"frequency_cm-1": 143, "symmetry": "A2g", "relative_intensity": null, "raman_active": false, "kinetic_energy": "Na 83%"}, {"frequency_cm-1": 149, "symmetry": "Eu (⊥ c)", "relative_intensity": 13, "raman_active": false, "kinetic_energy": "Na 79%, S 20%"}, {"frequency_cm-1": 157, "symmetry": "Eg", "relative_intensity": null, "raman_active": true, "kinetic_energy": "Na 93%"}, {"frequency_cm-1": 197, "symmetry": "Eu (⊥ c)", "relative_intensity": 1, "raman_active": false, "kinetic_energy": "S 86%", "motion": "bends B₃S₆ groups"}, {"frequency_cm-1": 203, "symmetry": "Eg", "relative_intensity": null, "raman_active": true, "kinetic_energy": "S 96%", "motion": "bends B₃S₆ groups"}, {"frequency_cm-1": 244, "symmetry": "Eg", "relative_intensity": null, "raman_active": true, "kinetic_energy": "S 85%", "motion": "bends B₃S₆ groups"}, {"frequency_cm-1": 247, "symmetry": "Eu (⊥ c)", "relative_intensity": 0, "raman_active": false, "kinetic_energy": "S 85%", "motion": "bends B₃S₆ groups"}, {"frequency_cm-1": 282, "symmetry": "A2g", "relative_intensity": null, "raman_active": false, "kinetic_energy": "S 84%, B 15%", "motion": "bends B₃S₆ groups"}, {"frequency_cm-1": 282, "symmetry": "A2u (∥ c)", "relative_intensity": 0, "raman_active": false, "kinetic_energy": "S 83%, B 16%", "motion": "bends B₃S₆ groups"}, {"frequency_cm-1": 321, "symmetry": "A1u", "relative_intensity": null, "raman_active": false, "kinetic_energy": "S 86%", "motion": "bends B₃S₆ groups"}, {"frequency_cm-1": 322, "symmetry": "A1g", "relative_intensity": null, "raman_active": true, "kinetic_energy": "S 86%", "motion": "bends B₃S₆ groups"}, {"frequency_cm-1": 374, "symmetry": "A2u (∥ c)", "relative_intensity": 1, "raman_active": false, "kinetic_energy": "B 83%, S 17%", "motion": "bends B₃S₆ groups"}, {"frequency_cm-1": 388, "symmetry": "A2g", "relative_intensity": null, "raman_active": false, "kinetic_energy": "B 83%, S 17%", "motion": "bends B₃S₆ groups"}, {"frequency_cm-1": 416, "symmetry": "Eg", "relative_intensity": null, "raman_active": true, "kinetic_energy": "B 94%", "motion": "bends B₃S₆ groups"}, {"frequency_cm-1": 421, "symmetry": "Eu (⊥ c)", "relative_intensity": 0, "raman_active": false, "kinetic_energy": "B 94%", "motion": "bends B₃S₆ groups"}, {"frequency_cm-1": 430, "symmetry": "A1u", "relative_intensity": null, "raman_active": false, "kinetic_energy": "S 100%", "motion": "stretches B–S symmetrically"}, {"frequency_cm-1": 431, "symmetry": "A1g", "relative_intensity": null, "raman_active": true, "kinetic_energy": "S 100%", "motion": "stretches B–S symmetrically"}, {"frequency_cm-1": 482, "symmetry": "Eg", "relative_intensity": null, "raman_active": true, "kinetic_energy": "S 99%", "motion": "stretches B–S"}, {"frequency_cm-1": 482, "symmetry": "Eu (⊥ c)", "relative_intensity": 0, "raman_active": false, "kinetic_energy": "S 99%", "motion": "stretches B–S"}, {"frequency_cm-1": 803, "symmetry": "A2u (∥ c)", "relative_intensity": 0, "raman_active": false, "kinetic_energy": "B 77%, S 23%", "motion": "stretches B–S antisymmetrically"}, {"frequency_cm-1": 804, "symmetry": "A2g", "relative_intensity": null, "raman_active": false, "kinetic_energy": "B 77%, S 23%", "motion": "stretches B–S antisymmetrically"}, {"frequency_cm-1": 889, "symmetry": "Eu (⊥ c)", "relative_intensity": 100, "raman_active": false, "kinetic_energy": "B 82%, S 18%", "motion": "stretches B–S"}, {"frequency_cm-1": 897, "symmetry": "Eg", "relative_intensity": null, "raman_active": true, "kinetic_energy": "B 83%, S 17%", "motion": "stretches B–S"}, {"frequency_cm-1": 908, "symmetry": "Eg", "relative_intensity": null, "raman_active": true, "kinetic_energy": "B 86%", "motion": "stretches B–S"}, {"frequency_cm-1": 921, "symmetry": "Eu (⊥ c)", "relative_intensity": 18, "raman_active": false, "kinetic_energy": "B 86%", "motion": "stretches B–S"}, {"frequency_cm-1": 951, "symmetry": "A1g", "relative_intensity": null, "raman_active": true, "kinetic_energy": "B 86%", "motion": "stretches B–S"}, {"frequency_cm-1": 968, "symmetry": "A1u", "relative_intensity": null, "raman_active": false, "kinetic_energy": "B 86%", "motion": "stretches B–S"}]}, "structure": {"cell": {"a": 15.09, "c": 7.475}, "sites": [["Na", "18e", 0.4624, 0, 0.25], ["B", "18e", 0.1182, 0, 0.25], ["S", "18e", 0.2354, 0, 0.25], ["S", "18e", 0.8764, 0, 0.25]], "relaxed_in": "r²SCAN", "starting_structure": "a measured one from the Crystallography Open Database"}, "ground_state": {"method": "r²SCAN", "program": "dft", "energy_above_hull_meV_per_atom": 3, "magnetic_order": "none"}, "notes_on_the_results": {"notes": ["The Born charges, as means over directions and each element's atoms, are 1.25 for Na, 1.48 for B and −1.36 for S. A line's dipole needn't follow from the mean Born charges, since their principal values run from 1.03 to 1.60 for Na, from 0.20 to 2.65 for B and from −2.76 to −0.35 for S."]}, "run_times": {"this_property": ["r²SCAN DFPT Γ-point phonons, permittivity and Born charges with their ground state (24 atoms, 32 k-points, further k-points of its own for the field's response): 1.8 min on 16 vCPUs (Intel Xeon)."]}}